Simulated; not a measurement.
{"formula": "As2Te3", "space_group": "C2/m", "property": "a dopant's or impurity's charge states, levels and formation energy", "of": {"defect": "N on Te's site", "site": ["Te", "4i", 0.1283, 0, 0.9679]}, "series": ["Guests on Te's site in As2Te3 (C2/m)", "N on Te's site in different crystals"], "results": {"r²SCAN+rVV10": {"method": {"name": "r²SCAN+rVV10 supercell at one k-point, searched from several starting structures in PBEsol, corrected for its size, and set against HSE06's band edges", "program": "VASP 6.6.1 for the supercells and the alignment of the band edges, and our DFT code for the host's permittivities, gap in HSE06 and competing phases, with our own scripts for the search, the relaxations and the size correction", "known_error": "As it's run here, 23 levels of single acceptors were 0.20 eV from measured ones on average, or 48% of their mean depth, and mostly too deep. It gave no value for 1 more, which may be the harder ones. For impurities of all sorts it missed our pass mark in Ge, since it lacked over a fifth of the levels and it often mistook the change from one guest to another: 29 levels were 24% of the gap off on average, and mostly too high. The tests of the method as it's run here weren't blind: the calculation, and our rules for which values count, were refined after results on those cases had been seen, though nothing was fitted to them. With earlier builds and no larger supercell, a blind test missed our pass mark on 15 acceptors, whose depths were 0.20 eV from measured ones on average (75% of the mean depth), and mostly too large. Formation energies were checked only for 8 interstitial 3d metals in Si, and were 0.43 eV (16%) from measured ones on average, and mostly too low.", "formation_energies": "They are VASP's, and aren't shifted to our DFT code's, since no repeat in that code gave one. Only one of the host's elements is set by our DFT code's formation energy of the host. VASP's PAW files here are lighter, and on 247 binary compounds such files' formation energies differed from our DFT code's by 2% on average, but by up to 0.6 eV an ion in oxides."}, "values": {"stable_charges": null, "transition_levels": null, "formation_energy_with_fermi_level_at_valence_band_top_eV": null, "formation_energy_with_fermi_level_in_mid_gap_eV": null}}, "HSE06": {"method": {"name": "HSE06 supercell at one k-point, with the atoms relaxed from where r²SCAN+rVV10 left them after a search in PBEsol, and corrected for its size", "program": "Our DFT code, after the semilocal runs in VASP 6.6.1, with our own scripts for the search, the relaxations and the size correction", "known_error": "As it's run here, 22 levels of single acceptors were 0.12 eV from measured ones on average, or 29% of their mean depth. It gave no value for 2 more, which may be the harder ones. For impurities of all sorts it missed our pass mark in Ge, since it lacked over a fifth of the levels and it often mistook the change from one guest to another: 30 levels were 24% of the gap off on average, and mostly too high. The tests of the method as it's run here weren't blind: the calculation, and our rules for which values count, were refined after results on those cases had been seen, though nothing was fitted to them."}, "values": {"stable_charges": null, "transition_levels": null}}, "DD-RSH-CAM": {"method": {"name": "DD-RSH-CAM supercell at one k-point, with the atoms relaxed from where r²SCAN+rVV10 left them after a search in PBEsol, and corrected for its size", "program": "Our DFT code, after the semilocal runs in VASP 6.6.1, with our own scripts for the search, the relaxations and the size correction", "known_error": "As it's run here, 20 levels of single acceptors were 0.53 eV from measured ones on average, or 122% of their mean depth, and mostly too deep. We count that as a miss. It gave no value for 4 more, which may be the harder ones. For impurities of all sorts it missed our pass mark in Ge, since it lacked over a fifth of the levels and it often mistook the change from one guest to another: 30 levels were 23% of the gap off on average, and mostly too high. The tests of the method as it's run here weren't blind: the calculation, and our rules for which values count, were refined after results on those cases had been seen, though nothing was fitted to them."}, "values": {"stable_charges": null, "transition_levels": null}}}, "explaining_quantities": {"about": "These are for the first supercell, and the charges that came out stable, except those whose energy is only an estimate. Each functional relaxes from the last one's structure, and stops once it's predicted to gain under 8 meV more (16 in r²SCAN, after its first step), so distances may be a few hundredths of an Å off its own minimum, or still the last one's. One k-point can split bonds that should be equal, by as much as 6% for a soft centre in a narrow gap, and so a splitting of that size doesn't show a real distortion. A guest's move off its site may be false too. Orbitals are Kohn–Sham ones at the supercell's one k-point, which misses the band edges, and count from that functional's own valence-band top with no correction for the cell's charge, so they aren't transition levels. The nearest atoms needn't all be bonded.", "host_band_edges_on_r²SCAN+rVV10's_structure_with_the_mean_potentials_aligned": {"r²SCAN+rVV10": {"valence_band_top_eV": 0.0, "conduction_band_bottom_eV": 0.52}, "HSE06": {"valence_band_top_eV": -0.15, "conduction_band_bottom_eV": 0.61}}, "r²SCAN+rVV10": {"moments_and_shares": "within VASP's atomic spheres", "nearest_atoms_of_the_replaced_atom_Å": {"As": [2.73, 2.84, 2.84]}, "by_charge": {"-1": {"is_settled": false, "nearest_atoms_Å": {"As": [1.97, 1.98]}, "guest_off_its_site_Å": 1.02, "largest_move_of_a_host_atom_Å": 0.47, "the_cell's_moment_μB": 0, "highest_filled_orbital": {"eV": -0.19, "percent_on_the_guest": 1}, "lowest_empty_orbital": {"eV": 0.58, "percent_on_the_guest": 0}}}}, "HSE06": {"moments_and_shares": "Hirshfeld's and Voronoi's, in our DFT code", "nearest_atoms_of_the_replaced_atom_Å": {"As": [2.7, 2.82, 2.82]}, "by_charge": {"-1": {"is_settled": false, "nearest_atoms_Å": {"As": [1.94, 1.94]}, "guest_off_its_site_Å": 1.06, "largest_move_of_a_host_atom_Å": 0.5, "the_cell's_moment_μB": 0, "highest_filled_orbital": {"eV": -0.24, "percent_on_the_guest": 0}, "lowest_empty_orbital": {"eV": 0.87, "percent_on_the_guest": 0}}}}, "DD-RSH-CAM": {"moments_and_shares": "Hirshfeld's and Voronoi's, in our DFT code", "nearest_atoms_of_the_replaced_atom_Å": {"As": [2.72, 2.83, 2.83]}, "by_charge": {"-1": {"is_settled": false, "nearest_atoms_Å": {"As": [1.93, 1.94]}, "guest_off_its_site_Å": 1.08, "largest_move_of_a_host_atom_Å": 0.51, "the_cell's_moment_μB": 0, "highest_filled_orbital": {"eV": -0.22, "percent_on_the_guest": 0}, "lowest_empty_orbital": {"eV": 0.73, "percent_on_the_guest": 0}}}}}, "structure": {"host": {"relaxed_in": "r²SCAN+rVV10", "relaxed_by": "our DFT code", "cell": {"a": 14.613, "b": 4.022, "c": 9.989, "beta": 94.73}, "sites": [["As", "4i", 0.1175, 0, 0.4386], ["As", "4i", 0.2951, 0, 0.8586], ["Te", "4i", 0.1283, 0, 0.9679], ["Te", "4i", 0.2785, 0, 0.3361], ["Te", "4i", 0.4653, 0, 0.7121]], "starting_structure": "a measured one from the Crystallography Open Database"}, "defect_in_r²SCAN+rVV10": {"supercell_vectors_Å": [[-0.856, 0.0, 9.952], [7.307, -10.054, 0.024], [7.307, 10.054, 0.024]], "the_16_nearest_atoms_from_the_guest_by_charge_Å": {"-1, not settled": [["As", 1.51, 0.0, -1.15], ["As", 0.14, 1.61, 1.12], ["As", 0.14, -1.62, 1.13], ["Te", 2.68, -2.06, 0.31], ["Te", 2.68, 2.07, 0.31], ["Te", 0.88, 0.0, 3.45], ["Te", -0.9, -3.91, -0.44], ["Te", 0.81, -2.02, -3.41], ["Te", -0.9, 3.92, -0.43], ["Te", 0.8, 2.03, -3.41], ["Te", -2.66, -1.97, 2.67], ["Te", -2.65, 1.98, 2.67], ["As", -1.65, 0.0, 4.17], ["Te", -2.96, 2.02, -2.79], ["Te", -2.97, -2.02, -2.8], ["As", 1.56, 4.02, -1.5]]}}}, "notes": {"on all the methods": ["Charges from +1 to −1 were calculated, in a supercell of 50 atoms whose images lie 10.0 Å apart. There, at one mean-value k-point, away from Γ, VASP relaxed 51 defect structures with PBEsol, and then, with r²SCAN+rVV10, the best at each charge that the defect held. A relaxation stops, often at its first step in the second functional, once it is predicted to gain under 4 meV more in the first or 8 meV in the second (16 after its first step), and that gain is counted. One that runs out of steps may have up to 50 meV left. The size correction (after Kumagai and Oba) uses a static permittivity of 21 to 140 by axis. Each of three sites of Te had its own search through the charges. The numbers here are for the site Te1, on which the defect costs least in PBEsol at a charge of −1.", "At a charge of +1, 0 and −1 at least one starting structure didn't settle, or moved atoms too far out for this cell, and is left out.", "The levels on the other sites are only for information, and are from r²SCAN+rVV10's energies, counted from HSE06's valence-band top. On Te2 it costs 0.06 eV less in mid-gap, and has (0/−1) shallow, under 0.01 eV from the valence-band top by a hydrogen-like model. On Te3 it costs 0.07 eV more in mid-gap, and has (0/−1) shallow, under 0.01 eV from the valence-band top by a hydrogen-like model.", "Only the nearest neighbours are listed, so longer bonds may be left out.", "An element's sites are numbered in the order in which the structure lists them.", "Every value leaves out spin–orbit coupling, which in r²SCAN+rVV10 narrows the host's gap by 0.14 eV (26%).", "The host was relaxed with its symmetry kept. On a coarser k-mesh that both codes took, VASP's gap with the supercell's PAW files differs from our DFT code's in HSE06 by −0.042 eV (−5.5%), and in DD-RSH-CAM by −0.019 eV (−3.1%). The conduction-band bottom is set by our DFT code's gap, so depths below it from VASP's cells would change by as much against VASP's own.", "DD-RSH-CAM's share of exact exchange comes from the electronic permittivity in r²SCAN, and wasn't made self-consistent. Fitted to the screening in the random-phase approximation on r²SCAN's bands, its inverse range is 1.20 Å⁻¹.", "The search can miss a lower structure. In the quickest 59 settled defects of a random sample, twelve further random starting structures at each charge that they held lowered the least energy at some Fermi level by over 0.1 eV in 8, in r²SCAN's first supercell, and by up to 1.3 eV (26% of that gap). This record's search had no such random structures.", "These energies are the first supercell's alone, at one k-point. ", "To scale any error here, 0.1 eV is 13% of this crystal's gap in HSE06. The tests and other runs of ours that the methods' notes cite mostly used earlier builds of the programs."], "on r²SCAN+rVV10": ["The band edges are HSE06's, by our DFT code, 0.8 eV apart, with the top placed by VASP. Aligned by the mean electrostatic potential, HSE06's valence-band top lies 0.15 eV below r²SCAN+rVV10's, and its conduction-band bottom 0.09 eV above r²SCAN+rVV10's, whose gap is 0.52 eV with the supercell's settings. Unless it is said below, a deep level stays put while those edges move, so its depth changes by that edge's shift.", "The defect's levels aren't settled, since at a charge of 0 a rearrangement reached the far half of the cell. Started from the same rearrangement, the perfect supercell gains nothing that matters in PBEsol, so the rearrangement is the defect's own, and reaches too far for this cell.", "The study goes on without counting those runs of the defect, so none of the numbers below is settled. As the Fermi level rises through the gap, the defect's charge goes from 0 to −1. (0/−1) isn't settled: at a charge of 0, a state that holds its hole may be missing. It isn't known whether the defect can turn positive.", "Formation energy, not settled: 2.72 eV with the Fermi level in mid-gap (3.10 eV or less at the valence-band top and 2.34 eV at the conduction-band bottom), under the conditions of growth that favour the defect most, with chemical potentials, counted from the elements at 0 K, of −1.03 eV for N and −0.01 eV for Te, in equilibrium with elemental As and N₂ gas at 1000 K and 1 bar.", "These further numbers aren't settled. Another state at a charge of 0 isn't counted, since a rearrangement reached the far half of the cell. If it is counted, then by r²SCAN+rVV10's own states, at +1, 0 and −1, (0/−1) lies 0.66 eV inside the valence band, and the uncounted state at a charge of 0 misses being stable by 0.66 eV. A carrier in a wide orbital is counted from its band edge there, and moves with it from r²SCAN to HSE06. The energy of so spread an electron depends on the cell. At its one k-point, the perfect crystal's lowest empty level lies 0.08 eV above the conduction-band bottom. In PBEsol the perfect supercell rearranges too, and falls by 0.13 eV, so a rearranged cell's energy may include a gain that isn't the defect's.", "The chemical potentials rest on energies at 0 K in r²SCAN+rVV10, by our DFT code, of the elements, the host and any competing phases, each relaxed within its symmetry and searched for lower magnetic states in small cells. Those phases were picked from lists of known and predicted crystals by earlier calculations and learned potentials' estimates, so one may have been missed. Unmeasured cells that seem to be only the host with a little of the guest weren't counted."], "on HSE06": ["The defect's levels aren't settled, since at a charge of 0 a rearrangement reached the far half of the cell. Started from the same rearrangement, the perfect supercell gains nothing that matters in PBEsol, so the rearrangement is the defect's own, and reaches too far for this cell. The study goes on without counting those runs of the defect, so none of the numbers below is settled.", "Our DFT code then relaxed the perfect cell and four of the defect's structures in HSE06, on the same lattice but without dispersion forces. The perfect cell's atoms moved by up to 0.03 Å, which gained 0.08 eV, and the defect's structures were given the same moves beforehand. The valence-band top and the gap of 0.73 eV are HSE06's by our DFT code for the crystal's own cell, whose atoms were relaxed likewise, but on a k-mesh and with its symmetry kept. That narrowed the gap by 0.03 eV.", "At each structure's end our DFT code searched for a lower electronic state, with the net spin free. The atoms were held in that search, so it can miss a state that is lower only once they have moved. For the states that count it found none more than 0.03 eV lower.", "As the Fermi level rises through the gap, the defect's charge goes from 0 to −1. (0/−1) isn't settled: at a charge of 0, a state that holds its hole may be missing. It isn't known whether the defect can turn positive.", "Counting from the valence-band top, the study from r²SCAN+rVV10's energies, in HSE06's gap of 0.76 eV on r²SCAN's structure, has (0/−1) not settled.", "At a charge of −1, it has 3 As at 1.90 to 1.94 Å, where Te had 3 As at 2.72 to 2.81 Å, and lies 1.1 Å off the site.", "The defect's own relaxation in HSE06 gained 0.10 eV at +1, 0.09 eV at 0 and 0.04 eV at −1.", "These further numbers aren't settled. Another state at a charge of 0 isn't counted, since a rearrangement reached the far half of the cell before the hybrid's own relaxation. If it is counted, then by HSE06's own states, at +1, 0 and −1, (0/−1) lies 0.57 eV inside the valence band, and the uncounted state at a charge of 0 misses being stable by 0.57 eV. The energy of so spread an electron depends on the cell. At its one k-point, the perfect crystal's lowest empty level lies 0.14 eV above the conduction-band bottom, and the electron gains up to 0.09 eV by exchange with itself. In PBEsol the perfect supercell rearranges too, and falls by 0.13 eV, so a rearranged cell's energy may include a gain that isn't the defect's."], "on DD-RSH-CAM": ["The defect's levels aren't settled, since at a charge of 0 a rearrangement reached the far half of the cell. Started from the same rearrangement, the perfect supercell gains nothing that matters in PBEsol, so the rearrangement is the defect's own, and reaches too far for this cell. The study goes on without counting those runs of the defect, so none of the numbers below is settled.", "Our DFT code then relaxed the perfect cell and four of the defect's structures in DD-RSH-CAM, on the same lattice but without dispersion forces. The perfect cell's atoms moved by up to 0.02 Å, which gained 0.02 eV, and the defect's structures were given the same moves beforehand. The valence-band top and the gap of 0.60 eV are DD-RSH-CAM's by our DFT code for the crystal's own cell, whose atoms were relaxed likewise, but on a k-mesh and with its symmetry kept. That hardly changed the gap. DD-RSH-CAM's share of exact exchange falls from 100% at short range to 3% at long range, which is the inverse of the crystal's electronic permittivity, and is half way between at 0.4 Å.", "At each structure's end our DFT code searched for a lower electronic state, with the net spin free. The atoms were held in that search, so it can miss a state that is lower only once they have moved. For the states that count it found none more than 0.03 eV lower.", "As the Fermi level rises through the gap, the defect's charge goes from 0 to −1. (0/−1) isn't settled: at a charge of 0, a state that holds its hole may be missing. It isn't known whether the defect can turn positive.", "Counting from the valence-band top, the study from r²SCAN+rVV10's energies, in HSE06's gap of 0.8 eV, has (0/−1) not settled.", "At a charge of −1, it has 3 As at 1.90 to 1.94 Å, where Te had 3 As at 2.74 to 2.82 Å, and lies 1.1 Å off the site.", "The defect's own relaxation in DD-RSH-CAM gained 0.06 eV at +1, 0.10 eV at 0 and 0.04 eV at −1.", "These further numbers aren't settled. Another state at a charge of 0 isn't counted, since a rearrangement reached the far half of the cell before the hybrid's own relaxation. If it is counted, then by DD-RSH-CAM's own states, at +1, 0 and −1, (0/−1) lies 0.68 eV inside the valence band, and the uncounted state at a charge of 0 misses being stable by 0.68 eV. The energy of so spread an electron depends on the cell. At its one k-point, the perfect crystal's lowest empty level lies 0.13 eV above the conduction-band bottom, and the electron gains up to 0.06 eV by exchange with itself. In PBEsol the perfect supercell rearranges too, and falls by 0.13 eV, so a rearranged cell's energy may include a gain that isn't the defect's."]}, "run_times": ["HSE06 single point, with a search for lower states, in our DFT code (50 atoms): 903 s on 8 vCPUs (Intel Xeon).", "HSE06 relaxation, with a search for lower states, in our DFT code, 5 runs (50 atoms): 1,037 to 2,715 s each on 8 vCPUs (Intel Xeon).", "HSE06 band edges of the host in our DFT code, 2 runs (10 atoms): 39 to 139 s each on 16 vCPUs (AMD EPYC, Intel Xeon).", "HSE06 relaxation of the host's own cell in our DFT code (10 atoms): 131 s on 8 vCPUs (Intel Xeon).", "DD-RSH-CAM single point, with a search for lower states, in our DFT code (50 atoms): 661 s on 8 vCPUs (Intel Xeon).", "DD-RSH-CAM relaxation, with a search for lower states, in our DFT code, 6 runs (50 atoms): 1,402 to 6,746 s each on 8 vCPUs (AMD EPYC, Intel Xeon).", "DD-RSH-CAM band edges of the host in our DFT code, 2 runs (10 atoms): 56 to 156 s each on 16 vCPUs (AMD EPYC, Intel Xeon).", "DD-RSH-CAM relaxation of the host's own cell in our DFT code (10 atoms): 118 s on 8 vCPUs (Intel Xeon)."]}